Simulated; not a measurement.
{"formula": "C7H11NO4S", "space_group": "P-1", "property": "effective masses", "method": {"name": "r²SCAN+rVV10 without spin–orbit coupling or phonons, as the bare bands' conductivity masses, averaged over each edge's carriers at 300 K", "program": "The DFT code and BoltzTraP2 26.3.1"}, "notes": ["A carrier's mass is the harmonic mean over directions.", "The distance to the next band is the least at one k-point, among the states within 0.1 eV of the edge.", "Values are capped at 50 mₑ. A heavier mass is only rough, and the interpolation's noise can make it far too light.", "Coordinates of k are in the reciprocal axes of the conventional cell.", "The remaining notes are on the crystal's structure and ground state.", "In a crystal of molecules, the gap in r²SCAN+rVV10 was typically 35 to 45% narrower than by G₀W₀ in our tests."], "structure": {"cell": {"a": 5.847, "b": 8.475, "c": 8.67, "alpha": 92.41, "beta": 97.47, "gamma": 96.28}, "sites": [["C", "2i", -0.0004, 0.2301, 0.3238], ["C", "2i", 0.0753, 0.7008, 0.3735], ["C", "2i", 0.1142, 0.2184, 0.6028], ["C", "2i", 0.1483, 0.1862, 0.4487], ["C", "2i", 0.1911, 0.694, 0.6474], ["C", "2i", 0.2293, 0.6584, 0.4957], ["C", "2i", 0.2725, 0.1688, 0.7372], ["H", "2i", -0.0316, 0.5886, 0.1549], ["H", "2i", 0.0323, 0.2064, 0.2053], ["H", "2i", 0.1492, 0.761, 0.1524], ["H", "2i", 0.1777, 0.0901, 0.81], ["H", "2i", 0.2493, 0.5912, 0.2143], ["H", "2i", 0.2965, 0.1262, 0.4264], ["H", "2i", 0.3372, 0.8803, -0.0069], ["H", "2i", 0.2777, 0.022, 0.0934], ["H", "2i", 0.3559, 0.2711, 0.8127], ["H", "2i", 0.3741, 0.5958, 0.4731], ["H", "2i", 0.4075, 0.1052, 0.6962], ["O", "2i", 0.2189, 0.9146, 0.0531], ["O", "2i", 0.2473, 0.5688, 0.9161], ["O", "2i", 0.5197, 0.7933, 0.873], ["O", "2i", 0.4662, 0.4627, 0.2626], ["N", "2i", 0.1125, 0.6589, 0.2148], ["S", "2i", 0.3889, 0.6428, 0.8052]], "relaxed_in": "r²SCAN+rVV10", "starting_structure": "a measured one from the Crystallography Open Database"}, "values": {"electron_mass_mₑ": 7.4, "electron_masses_by_direction_mₑ": {"at 14° from [1−10]": 3.5, "at 7° from [110]": 9.8, "at 2° from the normal to the ab plane": "over 50"}, "electron_density_of_states_mass_mₑ": 7.6, "effective_density_of_conduction_states_at_300_K_per_cm3": 5.3e+20, "conduction_bottom_at": "zone-boundary point k = (0.5, −0.5, 0)", "distance_to_the_next_conduction_band_eV": 0.01, "hole_mass_mₑ": 5.6, "hole_masses_by_direction_mₑ": {"at 10° from b": 2.3, "at 13° from c": 12, "at 3° from the normal to the bc plane": 50}, "hole_density_of_states_mass_mₑ": 8.2, "effective_density_of_valence_states_at_300_K_per_cm3": 5.9e+20, "valence_top_at": "zone-boundary point k = (0.5, −0.5, 0)", "distance_to_the_next_valence_band_eV": 0.16}, "ground_state": {"method": "r²SCAN+rVV10", "program": "dft", "energy_above_hull_meV_per_atom": 142, "magnetic_order": "none"}, "notes_on_the_results": {"notes": ["Electrons, whose edge lies at the zone-boundary point k = (0.5, −0.5, 0): 3.52 mₑ at 14° from [1−10], 9.84 at 7° from [110] and 53 at 2° from the normal to the ab plane, with a harmonic mean of 7.42. Their density-of-states mass, with all bands and valleys, is 7.61 mₑ. At the edge's own wavevector, the next band lies 0.06 eV higher. Among the states within 0.1 eV of the edge, that vertical distance falls to about 0.01 eV.", "The remaining notes are on the crystal's structure and ground state.", "Its volume ends 6% smaller than in the measured structure from which it began. The calculation leaves out thermal and zero-point expansion."], "on_the_method": {"known_error": "We have no test on crystals of molecules or on bands as narrow as its electrons' and holes', whose masses depend strongly on the functional, and whose real carriers often hop as small polarons."}}, "run_times": {"this_property": ["r²SCAN+rVV10 single point with band energies, 6 runs (48 atoms, 24 k-points): from 7 s (bands at 7 k-points) to 36 s (bands at 320 k-points) on 16 vCPUs, summing to 1.9 min.", "BoltzTraP2, band interpolation and Boltzmann transport (48 atoms, 8 bands, 342 irreducible k-points): 5 s on 4 vCPUs (AMD EPYC).", "Together these used 32 vCPU-minutes."]}}